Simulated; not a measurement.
{"material": "amorphous SiO₂/largely crystalline HfO₂ with an oxide layer of 75% Lu and 25% Ga", "family": "dipole layers between amorphous silica and largely crystalline hafnia", "design": {"dopant": "Ga", "codopant": "Lu", "share": 75}, "added_cations_1e14_per_cm2": {"Ga": 1.81, "Lu": 5.44}, "method": "Learned potentials made this structure. NEP89 quenched the two films, and PET-MAD relaxed them, and then, with every mass set to 25 u, melted the middle of the stack at 5000 K, held it at 3200 K for 4.5 ps, cooled it to 1400 K in 9 ps and then to 100 K, and relaxed it. r²SCAN at 500 eV (PAW, Γ point, dipole correction) then relaxed it for up to 12 steps, towards 0.12 eV/Å. Atoms tagged 0 stayed where the potentials put them, and those tagged 2 moved as one body. The undoped stacks' and crystalline oxides' values were calculated beforehand in the DFT code, with the same PAW files. A threshold shift is the vacuum step of a blank, which is the same stack with a layer of HfO₂, less this stack's.", "check_against_measurements": "This method missed its check: for six elements, differences between mean shifts were 0.32 V off, where 0.25 was allowed and predicting no change gives 0.44. That supports a large change's direction, and not its size. The other quantities are unchecked. No measured shift was compared for Ga. No measured shift was compared for Lu.", "limits": "There is no silicon channel, gate metal or fixed charge, and the layer was put at the interface by hand. The potentials have no explicit long-range electrostatics. PET-MAD's energies favour large dipoles more than r²SCAN's do, so it probably exaggerates differences between layers. The slab's free faces can set its gap. The melt's height is fixed by an assumed volume for each oxide, which the added thickness mostly repeats.", "note": "This is one small glass. Its step scatters from glass to glass by 0.6 to 1.2 V, depending on the layer, so only the mean of many is a prediction. A state's shares are as the DFT code divides it among the atoms, and another division would give other shares.", "zero_of_the_shifts": "The blank only adds HfO₂ to HfO₂, which should shift nothing, yet its vacuum step lies 0.26 ± 0.05 V from that of the stack with no layer, for an unknown cause. So the zero of these shifts is unsure by about that much, and those from the blank were mostly more negative than the measured ones. This layer's mean shift is negative from the blank and positive from the stack with no layer, so the calculation doesn't show which way it moves a threshold.", "threshold_shift_of_all_cells_V": {"mean": -0.138, "standard_error": 0.07, "cells": 128, "mean_from_the_stack_with_no_layer": 0.127}, "r2SCAN": {"vacuum_step_hafnia_less_silica_eV": -2.428, "slab_gap_eV": 3.35, "highest_filled_state_shares": {"O": 0.87, "Si": 0.04, "Hf": 0.0, "Lu": 0.09, "Ga": 0.0}, "lowest_empty_state_shares": {"O": 0.4, "Si": 0.0, "Hf": 0.59, "Lu": 0.0, "Ga": 0.01}, "threshold_shift_V": 0.878, "largest_force_left_eV_per_angstrom": 0.149, "dopants": {"Ga": {"effective_coordination_number": 3.92, "oxygen_bond_angstrom": 1.837, "share_of_its_oxygens_on_Si": 0.12, "share_of_its_oxygens_on_Hf": 0.75}, "Lu": {"effective_coordination_number": 5.17, "oxygen_bond_angstrom": 2.2, "share_of_its_oxygens_on_Si": 0.48, "share_of_its_oxygens_on_Hf": 0.56}}, "Si_O_Si_bridges": 41, "oxygens_on_one_Si": 14, "O_O_bonds": 0}, "structure_from_the_learned_potentials": {"cell_angstrom": [10.5, 10.5, 29.0], "elements": "O O Si O O O O O O O Si O O O Si Si O O Si Si O O Si Si O O Si O Si Si O Si Si Si Si Si O Si Si O Si O Si O O O O O Si O O O O O O Si O O O O O O O Si O O Si O O O O O Hf O O Hf O O O O O Hf Hf Hf O Hf O O O O Hf O O O Hf O O Hf Hf O O O O O O O Hf O O O Hf Hf Hf O O O O O O O O Hf O O O Hf Hf Hf O Hf O Hf O O Hf O O O O Hf Hf Hf O O Lu O O Ga O O O Ga Lu Lu O O O O O Lu Lu Lu O O", "tags": "01011101001011010000100101111100011100000000010100001111011111011111100021121221221111222221221111221121121221112112212122112112122221121122122111111111111111111111", "positions_angstrom": [[8.918, 8.432, 8.365], [3.082, 1.218, 11.969], [9.775, 1.052, 7.132], [7.745, 9.959, 10.193], [9.869, 8.383, 10.869], [5.584, 0.788, 11.047], [4.837, 8.443, 7.963], [7.905, 6.373, 13.414], [6.283, 1.078, 8.579], [0.777, 1.049, 6.544], [7.119, 7.232, 12.274], [5.702, 6.305, 5.535], [1.02, 10.22, 10.441], [4.772, 6.832, 9.93], [7.134, 6.383, 6.407], [2.109, 8.799, 14.1], [3.78, 4.45, 5.28], [2.109, 9.531, 5.42], [1.842, 8.138, 6.261], [5.511, 2.351, 7.934], [9.997, 10.303, 12.668], [2.535, 3.349, 7.234], [4.111, 5.93, 5.931], [8.051, 3.698, 10.453], [6.579, 3.515, 7.711], [1.569, 8.746, 12.521], [0.626, 1.143, 9.841], [2.053, 6.455, 11.156], [0.342, 9.409, 11.672], [8.539, 8.527, 9.959], [4.159, 5.885, 7.555], [8.142, 3.76, 7.433], [2.794, 3.078, 8.803], [4.882, 3.815, 14.921], [2.432, 4.935, 11.085], [0.015, 3.296, 12.016], [8.94, 2.442, 6.832], [2.239, 0.499, 6.118], [9.228, 8.556, 6.775], [8.087, 7.658, 6.005], [5.133, 6.892, 8.398], [8.111, 5.044, 6.408], [3.501, 2.99, 5.969], [4.367, 2.756, 9.002], [4.866, 2.257, 6.459], [0.056, 2.074, 10.994], [2.849, 6.98, 5.612], [6.645, 4.396, 10.955], [3.508, 9.333, 8.293], [3.264, 0.193, 7.399], [6.653, 6.576, 7.95], [2.259, 8.384, 7.83], [7.616, 7.378, 10.722], [1.413, 4.087, 12.006], [3.957, 4.622, 11.647], [4.081, 0.16, 11.302], [0.204, 7.961, 6.318], [2.322, 4.37, 9.586], [7.766, 2.092, 10.496], [5.64, 6.435, 12.336], [2.615, 10.274, 14.569], [4.371, 9.44, 12.316], [8.663, 4.085, 8.944], [6.858, 0.819, 10.066], [3.636, 9.757, 9.898], [9.172, 4.1, 11.574], [5.502, 4.778, 12.056], [1.932, 1.794, 9.209], [5.757, 4.022, 13.482], [9.102, 10.183, 6.523], [2.8, 1.732, 5.187], [9.939, 0.973, 8.752], [10.329, 7.998, 23.386], [5.192, 8.027, 19.21], [10.154, 10.15, 17.86], [6.828, 2.75, 23.389], [1.468, 10.386, 19.976], [1.581, 4.043, 23.761], [3.328, 1.275, 21.999], [5.075, 5.189, 20.219], [10.327, 9.25, 21.803], [3.328, 2.749, 23.387], [3.314, 9.153, 19.505], [10.404, 9.077, 19.673], [3.405, 3.323, 14.601], [9.53, 2.785, 15.269], [8.579, 1.604, 23.813], [3.328, 6.526, 22.001], [6.83, 6.525, 22.001], [8.577, 9.293, 23.761], [8.579, 5.413, 22.288], [8.339, 7.856, 19.41], [10.329, 6.527, 21.997], [1.577, 1.602, 23.811], [7.282, 5.977, 15.248], [6.62, 0.048, 18.242], [0.759, 1.994, 16.028], [8.48, 1.074, 18.409], [3.329, 7.999, 23.388], [5.078, 1.603, 23.812], [1.648, 7.888, 20.024], [6.908, 5.505, 18.053], [10.328, 1.276, 22.0], [1.914, 2.803, 19.281], [0.033, 5.126, 18.177], [5.079, 6.853, 23.813], [0.088, 3.812, 19.694], [6.828, 9.248, 21.804], [10.328, 4.0, 21.806], [5.028, 10.414, 20.227], [8.799, 6.269, 18.258], [6.749, 9.111, 19.722], [6.83, 7.998, 23.388], [1.647, 5.201, 20.193], [7.569, 2.422, 19.462], [5.074, 4.044, 23.762], [8.575, 4.045, 23.763], [0.918, 8.319, 15.123], [6.829, 1.276, 22.001], [4.991, 2.822, 19.086], [8.581, 6.852, 23.813], [5.078, 0.162, 22.288], [8.646, 7.087, 16.395], [3.022, 7.896, 17.862], [3.328, 3.999, 21.803], [3.441, 4.03, 19.64], [6.728, 4.143, 19.624], [1.577, 0.163, 22.286], [10.104, 2.186, 18.742], [5.078, 5.413, 22.289], [5.078, 9.293, 23.761], [8.577, 0.164, 22.288], [6.828, 3.998, 21.805], [8.12, 1.986, 14.063], [1.685, 6.527, 18.55], [1.576, 9.294, 23.759], [0.01, 7.653, 18.094], [8.653, 10.318, 20.137], [3.328, 9.248, 21.804], [10.328, 2.749, 23.389], [9.897, 8.713, 16.248], [1.578, 5.413, 22.289], [1.577, 6.853, 23.813], [8.656, 4.996, 20.046], [4.897, 6.67, 17.397], [3.342, 7.749, 14.05], [5.572, 2.761, 15.951], [5.056, 1.038, 18.681], [3.444, 0.268, 18.181], [6.131, 0.192, 14.662], [6.035, 7.605, 15.845], [6.822, 1.648, 15.383], [3.702, 7.574, 11.571], [5.153, 8.944, 14.334], [6.877, 8.676, 12.941], [5.291, 5.245, 15.639], [0.13, 2.733, 13.536], [8.241, 1.815, 16.609], [8.753, 9.824, 15.281], [8.079, 10.42, 13.433], [2.22, 1.779, 13.88], [1.401, 1.215, 17.892], [8.602, 4.503, 15.642], [3.253, 5.26, 18.076]]}, "structure_after_r2SCAN": {"cell_angstrom": [10.5, 10.5, 29.0], "elements": "O O Si O O O O O O O Si O O O Si Si O O Si Si O O Si Si O O Si O Si Si O Si Si Si Si Si O Si Si O Si O Si O O O O O Si O O O O O O Si O O O O O O O Si O O Si O O O O O Hf O O Hf O O O O O Hf Hf Hf O Hf O O O O Hf O O O Hf O O Hf Hf O O O O O O O Hf O O O Hf Hf Hf O O O O O O O O Hf O O O Hf Hf Hf O Hf O Hf O O Hf O O O O Hf Hf Hf O O Lu O O Ga O O O Ga Lu Lu O O O O O Lu Lu Lu O O", "tags": "01011101001011010000100101111100011100000000010100001111011111011111100021121221221111222221221111221121121221112112212122112112122221121122122111111111111111111111", "positions_angstrom": [[8.918, 8.432, 8.365], [3.038, 1.043, 11.941], [9.775, 1.052, 7.132], [7.69, 9.929, 10.23], [9.746, 8.585, 11.071], [5.558, 0.816, 11.034], [4.837, 8.443, 7.963], [8.052, 6.099, 13.202], [6.283, 1.078, 8.579], [0.777, 1.049, 6.544], [7.245, 7.04, 12.144], [5.702, 6.305, 5.535], [1.021, 10.219, 10.357], [4.88, 6.786, 9.941], [7.134, 6.383, 6.407], [2.19, 8.575, 13.996], [3.78, 4.45, 5.28], [2.109, 9.531, 5.42], [1.842, 8.138, 6.261], [5.511, 2.351, 7.934], [10.404, 10.492, 12.782], [2.535, 3.349, 7.234], [4.111, 5.93, 5.931], [7.99, 3.663, 10.394], [6.579, 3.515, 7.711], [1.702, 8.684, 12.401], [0.637, 1.177, 9.821], [2.01, 6.642, 10.8], [0.482, 9.484, 11.678], [8.545, 8.531, 9.954], [4.159, 5.885, 7.555], [8.142, 3.76, 7.433], [2.794, 3.078, 8.803], [4.743, 3.517, 14.583], [2.286, 5.104, 10.919], [-0.029, 3.413, 11.958], [8.94, 2.442, 6.832], [2.239, 0.499, 6.118], [9.228, 8.556, 6.775], [8.087, 7.658, 6.005], [5.133, 6.892, 8.398], [8.111, 5.044, 6.408], [3.501, 2.99, 5.969], [4.367, 2.756, 9.002], [4.866, 2.257, 6.459], [0.137, 2.147, 10.989], [2.849, 6.98, 5.612], [6.533, 4.337, 10.75], [3.508, 9.333, 8.293], [3.264, 0.193, 7.399], [6.653, 6.576, 7.95], [2.259, 8.384, 7.83], [7.72, 7.254, 10.598], [1.211, 4.413, 11.886], [3.812, 4.844, 11.556], [4.114, 0.077, 11.275], [0.204, 7.961, 6.318], [2.237, 4.369, 9.51], [7.785, 2.047, 10.487], [5.741, 6.303, 12.317], [2.605, 10.022, 14.601], [4.505, 9.343, 12.238], [8.663, 4.085, 8.944], [6.831, 0.811, 10.062], [3.643, 9.736, 9.882], [9.053, 4.079, 11.549], [5.4, 4.72, 11.854], [1.962, 1.779, 9.196], [5.59, 3.728, 13.137], [9.102, 10.183, 6.523], [2.8, 1.732, 5.187], [9.939, 0.973, 8.752], [10.427, 7.398, 22.934], [5.247, 7.459, 18.893], [10.235, 9.591, 17.498], [6.926, 2.15, 22.936], [1.557, 9.784, 19.546], [1.679, 3.443, 23.308], [3.426, 0.674, 21.546], [5.166, 4.591, 19.782], [10.425, 8.649, 21.35], [3.426, 2.148, 22.934], [3.386, 8.591, 19.098], [10.437, 8.429, 19.235], [3.23, 3.088, 14.37], [9.59, 2.632, 15.169], [8.677, 1.004, 23.36], [3.426, 5.925, 21.548], [6.928, 5.924, 21.548], [8.675, 8.693, 23.308], [8.677, 4.812, 21.835], [8.455, 7.257, 18.933], [10.427, 5.927, 21.544], [1.675, 1.002, 23.358], [7.21, 5.71, 14.941], [6.723, -0.56, 17.788], [0.715, 1.613, 15.77], [8.536, 0.533, 17.995], [3.427, 7.398, 22.935], [5.176, 1.002, 23.36], [1.696, 7.284, 19.596], [6.909, 5.018, 17.682], [10.426, 0.676, 21.548], [2.016, 2.225, 18.829], [0.172, 4.476, 17.664], [5.177, 6.252, 23.36], [0.177, 3.243, 19.246], [6.926, 8.648, 21.352], [10.426, 3.399, 21.354], [5.134, 9.856, 19.795], [8.899, 5.588, 17.617], [6.886, 8.484, 19.268], [6.928, 7.397, 22.935], [1.735, 4.62, 19.744], [7.607, 1.796, 19.118], [5.172, 3.443, 23.309], [8.673, 3.444, 23.31], [0.967, 7.917, 14.842], [6.927, 0.675, 21.548], [5.078, 2.246, 18.614], [8.679, 6.252, 23.36], [5.176, -0.438, 21.835], [8.549, 6.84, 16.041], [3.088, 7.357, 17.466], [3.426, 3.398, 21.35], [3.535, 3.447, 19.177], [6.819, 3.567, 19.169], [1.675, -0.437, 21.833], [10.19, 1.552, 18.448], [5.176, 4.813, 21.836], [5.176, 8.692, 23.308], [8.675, -0.436, 21.835], [6.926, 3.397, 21.352], [8.247, 1.89, 13.863], [1.754, 5.955, 18.099], [1.674, 8.693, 23.306], [0.076, 7.031, 17.622], [8.722, 9.727, 19.71], [3.426, 8.647, 21.351], [10.426, 2.148, 22.936], [9.9, 8.306, 15.89], [1.676, 4.813, 21.836], [1.675, 6.252, 23.36], [8.775, 4.38, 19.534], [4.931, 6.155, 17.099], [3.45, 7.565, 13.884], [5.457, 2.448, 15.576], [5.173, 0.452, 18.262], [3.555, -0.309, 17.769], [6.338, 0.006, 14.352], [6.056, 7.261, 15.591], [6.87, 1.52, 15.077], [3.732, 7.482, 11.53], [5.301, 8.762, 14.184], [7.067, 8.465, 12.857], [5.239, 4.928, 15.28], [0.152, 2.895, 13.484], [8.205, 1.637, 16.393], [8.89, 9.612, 15.015], [8.267, 10.28, 13.172], [2.003, 1.461, 13.767], [1.496, 0.61, 17.522], [8.64, 4.368, 15.732], [3.337, 4.703, 17.652]]}, "run_times": ["melt and quench of 2 cells with the learned potential PET-MAD, 64 runs (164 atoms): 2,304 to 6,166 s each on 4 vCPUs (AMD EPYC, Intel Xeon).", "r²SCAN relaxation, 128 runs (164 atoms): 111 to 1,505 s each on 16 vCPUs (AMD EPYC, Intel Xeon).", "HSE06 single point, 4 runs (164 atoms): 470 to 1,416 s each on 16 vCPUs (AMD EPYC, Intel Xeon)."]}